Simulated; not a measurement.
{"property": "binding energies and charge levels of a defect pair", "host": "α-quartz SiO₂", "formula": "SiO2", "space_group": "P3_221", "defect": "Ga on a site of Si next to Ga on a site of Si", "symbol": "Ga_Si–Ga_Si", "method": "The defects' values and the gaps are calculated by DFT, and not measured. The main ones are the hybrid HSE06's, with PBE0's and r²SCAN's beside them where those were obtained. The program is the DFT code, a plane-wave PAW code, at 420 eV, with one mean-value k-point in each supercell. In every functional the cell is held at r²SCAN's lattice, and the host's sites and the distances between them are r²SCAN's. At each charge r²SCAN relaxed many starts in the small cell (sites, bonds made or broken, spins and random moves), and the best of those in the main cell. HSE06 then relaxed the best few at the charges that might be stable, with further starts where a carrier might settle on one atom. PBE0, whose gap is wider, relaxed HSE06's lowest states again. Charged cells have Kumagai and Oba's correction (Phys. Rev. B 89, 195205), by our own code, with the static permittivity. Band edges are the perfect crystal's in the same functional, a hybrid's from a coarse mesh plus r²SCAN's change to a fine one, and they aren't shifted to the measured gap. As a check of the size, r²SCAN's lowest structures were relaxed again in the large cell. There is no spin–orbit coupling, dispersion term or vibrational energy. Each run's spin is collinear and fixed. Open shells with no net spin were tried only on dangling bonds in a covalent crystal, or where some moments had turned over by themselves. Holes on separate anions were mostly tried only with parallel spins, so their net spin is undecided.", "known_error": "Against 60 measured levels of pairs, most of them in Si and none a deep one in an oxide, this method's HSE06 missed by 0.09 eV on average and by at most 0.42, so close levels or spins may be in the wrong order, and 14 of the 60 came out metastable or at or beyond a band's edge. Against 18 measured binding energies HSE06 missed by 0.21 eV on average and by at most 0.74, nearly always binding too strongly. Other functionals' values weren't checked against measurements. Levels in wide-gap oxides and nitrides are probably less sure, since they move with the share of exact exchange. The large cell moved about 95% of r²SCAN's levels and bindings by 0.09 eV or less, though it tends to move a layered host's further. Searching 61 defects again, with three times the random moves, found a lower state in HSE06 for 5 of them, by 0.2 to 0.5 eV, and at 7 of 183 stable charges.", "definitions": "The two parts are nearest neighbours of their kinds of site, and an interstitial lies beside its partner or on an atom beside it. A binding energy is the separate parts' energy less the pair's, so it's positive where they attract. At a fixed charge the parts share it in the cheapest way that their counted states allow, which may leave a hole (h⁺) or an electron (e⁻) to the crystal. At a given Fermi level each has its own stable charge, and electrons come and go at that level. A neutral defect is the lowest of its neutral state and its charged ones with their carriers given to the crystal, at the band's edge or self-trapped. Each charge has the lowest sites, shape and spin that were found for it, so a level may join states on unlike sites. Levels are thermodynamic. Stable charges, structures and unlabelled values are HSE06's. A level at or just beyond an edge is of a localised state, and may lie inside the real gap, above all where HSE06's is too narrow. Another functional's values are for the same charges, from its own valence band, and may lie outside its own gap. They're left out where no such state was obtained in it, or its lowest isn't counted. A state isn't counted if a carrier has over 30% of its weight spread on the far half of the atoms, so shallow, hydrogen-like levels are missing, and such a donor or acceptor shows as charged across the gap. Nor is one in which the host breaks down at an extreme charge, by joining its anions with more holes than the parts bring or by further atoms leaving their sites, though most that have a milder charge's shape do count, as do most pairs with v_O at +2. Such states weren't searched in full. A state's energy is its cell's less the perfect cell's, with its electrons exchanged at the valence band's top and no reservoir for its atoms. Its nearest atoms are in Å from its middle. An atom's moment is the spin in its share of the cell, which can be a neighbour's dangling bond's. A small v is a vacancy.", "notes_with_values_in_HSE06_unless_they_name_another_method": ["Some of these results are doubtful; see the notes after them."], "band_gap_eV": {"HSE06": 7.78, "PBE0": 8.55, "r2SCAN": 6.6}, "binding_energies": {"at_fixed_charge": [{"reaction": "Ga_Si(0) + Ga_Si(+1) → Ga_Si–Ga_Si(+1)", "doubt": "Undecided, since in HSE06 it would move by +1.2 eV with the rearranged states that aren't counted.", "binding_eV": {"HSE06": 0.96, "PBE0": 0.96}}, {"reaction": "Ga_Si(0) + Ga_Si(0) → Ga_Si–Ga_Si(0)", "binding_eV": {"HSE06": 0.84, "PBE0": 0.83, "r2SCAN": 0.29, "r2SCAN_in_the_large_cell": 0.27}}, {"reaction": "Ga_Si(-1) + Ga_Si(0) → Ga_Si–Ga_Si(-1)", "binding_eV": {"HSE06": 0.78, "PBE0": 0.79, "r2SCAN": 0.52, "r2SCAN_in_the_large_cell": 0.52}}, {"reaction": "Ga_Si(-1) + Ga_Si(-1) → Ga_Si–Ga_Si(-2)", "binding_eV": {"HSE06": -1.22, "PBE0": -1.22, "r2SCAN": -1.18, "r2SCAN_in_the_large_cell": -1.16}}], "by_fermi_level_in_HSE06": [{"fermi_level": "the valence band's top", "reaction": "Ga_Si(+1) + Ga_Si(+1) + e⁻ → Ga_Si–Ga_Si(+1)", "doubt": "Undecided, since in HSE06 it would move by +1.3 eV with the rearranged states that aren't counted.", "binding_eV": {"HSE06": 0.81}}, {"fermi_level": "mid-gap", "reaction": "Ga_Si(-1) + Ga_Si(-1) → Ga_Si–Ga_Si(-2)", "binding_eV": {"HSE06": -1.22}}, {"fermi_level": "the conduction band's bottom", "reaction": "Ga_Si(-1) + Ga_Si(-1) → Ga_Si–Ga_Si(-2)", "binding_eV": {"HSE06": -1.22}}], "between_neutral_defects_in_HSE06": {"binding_eV": {"HSE06": 0.84}, "with_their_carriers_in_the_crystal": []}}, "stable_charges_in_HSE06": [1, 0, -1, -2], "charge_transition_levels": [{"transition": "(+1/0)", "above_valence_band_eV": {"HSE06": 0.28, "PBE0": 0.66}, "below_conduction_band_in_HSE06_eV": 7.51}, {"transition": "(0/-1)", "above_valence_band_eV": {"HSE06": 1.44, "PBE0": 1.82, "r2SCAN": 0.57, "r2SCAN_in_the_large_cell": 0.55}, "below_conduction_band_in_HSE06_eV": 6.35}, {"transition": "(-1/-2)", "above_valence_band_eV": {"HSE06": 3.38, "PBE0": 3.78, "r2SCAN": 2.5, "r2SCAN_in_the_large_cell": 2.49}, "below_conduction_band_in_HSE06_eV": 4.4}], "parts_alone": {"Ga_Si": {"stable_charges_in_HSE06": [1, 0, -1], "charge_transition_levels": [{"transition": "(+1/0)", "above_valence_band_eV": {"HSE06": 0.15, "PBE0": 0.53, "r2SCAN": -0.18, "r2SCAN_in_the_large_cell": -0.16}, "below_conduction_band_in_HSE06_eV": 7.63}, {"transition": "(0/-1)", "above_valence_band_eV": {"HSE06": 1.38, "PBE0": 1.77, "r2SCAN": 0.79, "r2SCAN_in_the_large_cell": 0.81}, "below_conduction_band_in_HSE06_eV": 6.4}]}}, "states": [{"method": "HSE06", "charge": 2, "stable_for_fermi_levels_eV": null, "net_spin_μB": 2, "structure": "One Ga lies on a 4-fold site of Si, with 4 O at 1.75 to 1.91 Å. One Ga lies 0.61 Å from a 4-fold site of Si, with 4 O at 1.70 to 2.02 Å. Those two atoms are 3.33 Å apart. Of the host's other atoms, these have drawn together: O–O from 2.65 to 1.47 Å. Its largest moments, in μB, are 0.72 on O and 0.70 on O.", "energy_eV": {"HSE06": -6281.642}, "of_which_Kumagai_Oba_correction_eV": 1.5}, {"method": "HSE06", "charge": 1, "stable_for_fermi_levels_eV": [0.0, 0.28], "net_spin_μB": 1, "structure": "One Ga lies 0.30 Å from a 4-fold site of Si, with 4 O at 1.73 to 1.97 Å. One Ga lies 0.58 Å from a 4-fold site of Si, with 4 O at 1.71 to 2.00 Å. Those two atoms are 3.28 Å apart. Of the host's other atoms, these have drawn together: O–O from 2.65 to 1.48 Å. Its largest moments, in μB, are 0.79 on O.", "energy_eV": {"HSE06": -6282.325}, "of_which_Kumagai_Oba_correction_eV": 0.401, "nearest_atoms": ["Ga -0.26 1.42 0.77", "Ga 0.26 -1.42 -0.77", "O -0.80 -2.24 -1.82", "O 1.32 -1.62 0.58", "O 1.32 1.72 1.41", "O -1.56 0.73 1.75", "O -0.98 3.03 0.04", "O -0.07 0.47 -0.95", "O 1.23 0.13 -1.58"], "next_state_found": {"method": "HSE06", "higher_by_eV": {"HSE06": 0.07}, "net_spin_μB": 1, "structure": "One Ga lies on a 4-fold site of Si, with 4 O at 1.74 to 1.99 Å. One Ga lies 0.60 Å from a 4-fold site of Si, with 4 O at 1.71 to 2.04 Å. Those two atoms are 3.39 Å apart. Of the host's other atoms, these have drawn together: O–O from 2.65 to 1.48 Å. Its largest moments, in μB, are 0.80 on O."}}, {"method": "HSE06", "charge": 0, "stable_for_fermi_levels_eV": [0.28, 1.44], "net_spin_μB": 0, "structure": "One Ga lies 0.32 Å from a 4-fold site of Si, with 4 O at 1.75 to 2.09 Å. One Ga lies 0.60 Å from a 4-fold site of Si, with 4 O at 1.72 to 2.02 Å. Those two atoms are 3.34 Å apart. Of the host's other atoms, these have drawn together: O–O from 2.65 to 1.49 Å.", "energy_eV": {"HSE06": -6282.048}, "of_which_Kumagai_Oba_correction_eV": 0, "nearest_atoms": ["Ga -0.26 1.48 0.74", "Ga 0.26 -1.48 -0.74", "O -0.72 -2.40 -1.81", "O 1.43 -1.75 0.51", "O 1.39 1.55 1.32", "O -0.94 2.94 0.06", "O -1.40 0.53 1.77", "O 0.02 0.37 -1.01", "O 1.29 -0.02 -1.69"], "next_state_found": {"method": "HSE06", "higher_by_eV": {"HSE06": 0.12}, "net_spin_μB": 0, "structure": "One O lies between the sites, with 1 O at 1.49 Å, 1 Si at 1.73 Å and 1 Ga at 1.97 Å. One Ga lies 0.44 Å from a 4-fold site of Si, with 4 O at 1.72 to 1.97 Å. One Ga lies on a 4-fold site of Si, with 4 O at 1.75 to 2.10 Å. A 2-fold site of O is empty, 1.03 Å from the O, 1.97 Å from the Ga and 4.13 Å from the Ga."}}, {"method": "HSE06", "charge": -1, "stable_for_fermi_levels_eV": [1.44, 3.38], "net_spin_μB": 1, "structure": "One Ga lies on a 4-fold site of Si, with 4 O at 1.77 to 1.92 Å. One Ga lies on a 4-fold site of Si, with 4 O at 1.78 to 1.90 Å. Those two atoms are 3.39 Å apart. Its largest moments, in μB, are 0.95 on O.", "energy_eV": {"HSE06": -6280.61}, "of_which_Kumagai_Oba_correction_eV": 0.274, "nearest_atoms": ["Ga 1.36 -0.24 0.98", "Ga -1.36 0.24 -0.98", "O 0.50 -1.73 1.40", "O 2.97 -0.48 0.27", "O -1.24 -0.97 -2.29", "O -2.27 -0.37 0.43", "O -1.86 1.85 -1.54", "O 1.20 1.04 2.22", "O 0.44 0.58 -0.48"]}, {"method": "HSE06", "charge": -2, "stable_for_fermi_levels_eV": [3.38, 7.78], "net_spin_μB": 0, "structure": "One Ga lies on a 4-fold site of Si, with 4 O at 1.77 to 1.83 Å. One Ga lies on a 4-fold site of Si, with 4 O at 1.77 to 1.83 Å. Those two atoms are 3.09 Å apart.", "energy_eV": {"HSE06": -6277.227}, "of_which_Kumagai_Oba_correction_eV": 1.286, "nearest_atoms": ["Ga -0.43 1.18 0.90", "Ga 0.43 -1.18 -0.90", "O -0.67 0.15 -0.53", "O 1.27 1.40 1.51", "O -0.53 -2.63 -1.42", "O -1.09 2.81 0.42", "O 1.52 -1.76 0.45", "O -1.37 0.57 2.35", "O 1.57 -0.71 -2.25"]}], "search": {"charges_tried": [-4, -3, -2, -1, 0, 1, 2], "r2SCAN_relaxations_in_the_small_cell": 421, "r2SCAN_relaxations_in_the_main_cell": 48, "HSE06_relaxations": 33}, "host_crystal": {"lattice": "relaxed in r²SCAN", "primitive_cell_Å": ["4.9208 0.0000 0.0000", "-2.4604 4.2615 0.0000", "0.0000 0.0000 5.4165"], "atoms_Å": ["Si 2.3079 0.0000 3.6110", "Si -1.1539 1.9987 1.8055", "Si 1.3064 2.2628 0.0000", "O -1.0889 3.1153 2.9720", "O 0.3069 1.7608 1.1665", "O 0.7820 3.6469 4.7775", "O 3.2424 0.6146 2.4444", "O 1.3715 1.1462 4.2499", "O 2.7673 2.5007 0.6389"], "static_permittivity_in_r2SCAN_xx_yy_zz": [4.4, 4.4, 4.6], "supercells": {"small": {"atoms": 72, "nearest_image_Å": 10.1}, "main": {"atoms": 144, "nearest_image_Å": 13, "matrix": [[-2, 1, 0], [-2, -3, 0], [2, 1, 2]], "k_point": [0.23, -0.23, -0.25]}, "large": {"atoms": 288, "nearest_image_Å": 16.9}}}, "notes_on_the_results": {"notes_with_values_in_HSE06_unless_they_name_another_method": ["Ga_Si–Ga_Si(+1) has more bonds between the host's anions than at -2, so its further holes may be held by the rearranged host as much as by the defect.", "Ga_Si–Ga_Si(+1) has a state in which atoms of the host have joined or left their sites to take the further holes, which isn't counted. It would lie under the less positive charges for a Fermi level below 1.44 eV. The state that is given lies 1.16 eV above it.", "Ga_Si–Ga_Si(+2) has a state in which atoms of the host have joined or left their sites to take the further holes, which isn't counted. It would lie under the less positive charges for a Fermi level below 0.80 eV."]}, "run_times": ["search of many r²SCAN relaxations, four at a time, in the small cell, 8 runs (72 atoms): 706 to 2,325 s each on 16 vCPUs (AMD EPYC).", "r²SCAN relaxation, in the main cell, 49 runs: 29 to 337 s each on 8 vCPUs (AMD EPYC).", "HSE06 band edges, in the primitive cell (9 atoms): 14 s on 32 vCPUs (AMD EPYC).", "r²SCAN band edges, in the primitive cell, 2 runs (9 atoms): 5 to 16 s each on 32 vCPUs (AMD EPYC).", "HSE06 relaxation, in the main cell, 34 runs: 5 to 20 s each on one H100.", "r²SCAN relaxation, in the large cell: 27 s on 32 vCPUs (AMD EPYC).", "r²SCAN relaxation, in the large cell, 4 runs: 5 to 10 s each on one H100.", "PBE0 relaxation, in the main cell, 5 runs: 5 to 11 s each on one H100.", "PBE0 band edges, in the primitive cell (9 atoms): 12 s on 32 vCPUs (AMD EPYC)."]}